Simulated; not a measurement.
{"formula": "LaYMg2Ni8", "space_group": "R3m", "property": "magnetic moments under pressure", "method": {"name": "r²SCAN, from cells of slightly less and more volume with the shape and atoms relaxed, at 0 K", "program": "dft", "known_error": "In our tests of r²SCAN on three strongly magnetic metals, the net moment's fall with pressure was within 12% of the measured one in two of them, but three times too small in YFe₂, and in 29 crystals whose d ln m/d ln V was 1 or more, another meta-GGA found no magnetic order in half, and typically differed by a factor of two in the rest."}, "caution": "The crystal's structure or ground state is in some doubt; see the notes after the results.", "structure": {"cell": {"a": 4.954, "c": 24.318}, "sites": [["La", "3a", 0, 0, 0], ["Y", "3a", 0, 0, 0.4992], ["Mg", "3a", 0, 0, 0.1266], ["Mg", "3a", 0, 0, 0.622], ["Ni", "3a", 0, 0, 0.311], ["Ni", "3a", 0, 0, 0.8116], ["Ni", "9b", 0.168, 0.832, 0.3973], ["Ni", "9b", 0.1698, 0.8302, 0.8943]], "relaxed_in": "r²SCAN", "starting_structure": "a guess, made by putting other elements into another crystal's structure, and relaxing or resizing it with learned potentials"}, "values": {"log_moment_slope_with_log_volume": 3.85, "hydrostatic_bulk_modulus_GPa": 124}, "ground_state": {"method": "r²SCAN", "program": "dft", "energy_above_hull_meV_per_atom": 0, "magnetic_order": "ferromagnetic", "kind_of_order_is_decided_in_this_method": false}, "notes_on_the_results": {"notes": ["With 2% less and more volume (steps of 0.02 in ln V), and the shape and atoms relaxed, in the same magnetic order, the pressure changes by +2.59 and −2.38 GPa, which is a bulk modulus of 124 GPa. Each 1% of volume changes a by 0.33% and c by 0.35%.", "The integral of the spin density's size, which is 0.18 μB per atom, changes by −8.47% when squeezed and by +6.95% when stretched, so d ln m/d ln V is 3.85. The net moment changes by −0.073 and +0.053 μB per formula unit.", "The remaining notes are on the crystal's structure and ground state.", "The magnetic order is undecided, since the lowest states are too close to rank with confidence. DFT often gives a metal weak moments that the real one lacks, so this one's may not be real."]}, "run_times": {"this_property": ["r²SCAN relaxation in a fixed cell, 5 runs (12 atoms, 500 k-points, spin-polarised): from 33 s (1 step) to 67 s (4 steps) on 16 vCPUs (AMD EPYC), summing to 4.3 min."]}}